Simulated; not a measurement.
{"formula": "C12H9BrO", "space_group": "Cc", "property": "effective masses", "method": {"name": "r²SCAN+rVV10 without spin–orbit coupling or phonons, as the bare bands' conductivity masses, averaged over each edge's carriers at 300 K", "program": "The DFT code and BoltzTraP2 26.3.1"}, "notes": ["A carrier's mass is the harmonic mean over directions.", "The distance to the next band is the least at one k-point, among the states within 0.1 eV of the edge.", "Coordinates of k are in the reciprocal axes of the conventional cell.", "The remaining notes are on the crystal's structure and ground state.", "In a crystal of molecules, the gap in r²SCAN+rVV10 was typically 35 to 45% narrower than by G₀W₀ in our tests."], "caution": "Some of these results are doubtful; see the notes after them.", "structure": {"cell": {"a": 23.532, "b": 7.329, "c": 5.692, "beta": 98.56}, "sites": [["C", "4a", 0, 0.1581, 0], ["C", "4a", 0.0164, 0.2429, 0.2182], ["C", "4a", 0.119, 0.2394, 0.2291], ["C", "4a", 0.12, 0.3249, 0.0113], ["C", "4a", 0.1692, 0.1683, 0.3569], ["C", "4a", 0.172, 0.3406, 0.9237], ["C", "4a", 0.2211, 0.1853, 0.2704], ["C", "4a", 0.2218, 0.2718, 0.0538], ["C", "4a", 0.402, 0.25, 0.5136], ["C", "4a", 0.4193, 0.1648, 0.7308], ["C", "4a", 0.4425, 0.3372, 0.3982], ["C", "4a", 0.4766, 0.1679, 0.8344], ["H", "4a", 0.0315, 0.0874, 0.913], ["H", "4a", 0.0814, 0.3822, 0.9115], ["H", "4a", 0.1673, 0.1017, 0.5254], ["H", "4a", 0.1734, 0.4081, 0.7558], ["H", "4a", 0.26, 0.1304, 0.371], ["H", "4a", 0.3572, 0.249, 0.4335], ["H", "4a", 0.3884, 0.0943, 0.8211], ["H", "4a", 0.4294, 0.4043, 0.229], ["H", "4a", 0.4903, 0.1042, 1.0053], ["O", "4a", 0.0715, 0.2302, 0.3418], ["Br", "4a", 0.2922, 0.2967, 0.9303]], "relaxed_in": "r²SCAN+rVV10", "starting_structure": "a measured one from the Crystallography Open Database"}, "values": {"electron_mass_mₑ": 2.2, "electron_masses_by_direction_mₑ": {"at 3° from c": 1.5, "along b": 1.7, "at 3° from the normal to the bc plane": 7.9}, "electron_density_of_states_mass_mₑ": 2.0, "effective_density_of_conduction_states_at_300_K_per_cm3": 7.2e+19, "conduction_bottom_at": "zone-boundary point k = (1, 0, 0)", "distance_to_the_next_conduction_band_eV": 0.39, "hole_mass_mₑ": 8.7, "hole_masses_by_direction_mₑ": {"at 5° from a": 3.9, "at 5° from the normal to the ab plane": 17, "along b": 32}, "hole_density_of_states_mass_mₑ": 13, "effective_density_of_valence_states_at_300_K_per_cm3": 1.1e+21, "valence_top_at": "near k = (1.17, 0, −0.37)", "distance_to_the_next_valence_band_eV": 0.0}, "ground_state": {"method": "r²SCAN+rVV10", "program": "dft", "energy_above_hull_meV_per_atom": 220, "magnetic_order": "none"}, "notes_on_the_results": {"notes": ["The remaining notes are on the crystal's structure and ground state.", "Its volume ends 5% smaller than in the measured structure from which it began. The calculation leaves out thermal and zero-point expansion."], "on_the_method": {"known_error": "We have no test on crystals of molecules or on bands as narrow as its holes', whose masses depend strongly on the functional, and whose real carriers often hop as small polarons."}}, "run_times": {"this_property": ["r²SCAN+rVV10 single point with band energies, 6 runs (46 atoms, 20 k-points): from 8 s (bands at 1 k-point) to 65 s (bands at 320 k-points) on 16 vCPUs (AMD EPYC), summing to 3.6 min.", "BoltzTraP2, band interpolation and Boltzmann transport (46 atoms, 6 bands, 398 irreducible k-points): 4 s on 4 vCPUs (AMD EPYC).", "Together these used 58 vCPU-minutes."]}}